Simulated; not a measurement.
{"formula": "RuGe", "space_group": "P2_13", "property": "relaxed structure and ground state", "method": {"name": "vdW-DF-cx", "program": "VASP 6.6.1", "in_general": "The crystal is relaxed with density functional theory in VASP, a plane-wave PAW code, using vdW-DF-cx, a nonlocal van der Waals functional, with spin. DFT starts from a learned potential's guess (PET-MAD or PET-OMat) where that lies near the starting structure, and from the starting structure too where the guess goes far. A few collinear magnetic orders are tried wherever a moment survives, and the relaxation keeps the starting symmetry unless such an order lowers it. All this is at 0 K, for perfectly ordered crystals, without zero-point energy, spin–orbit coupling or a Hubbard U. VASP gives the energies, forces and stresses, and our own optimiser moves the atoms and the cell, with the stress corrected for the finite cutoff."}, "structure": {"cell": {"a": 4.837}, "sites": [["Ru", "4a", 0.3703, 0.3703, 0.3703], ["Ge", "4a", 0.6628, 0.6628, 0.6628]], "relaxed_in": "vdW-DF-cx", "starting_structure": "a calculated one from the Materials Project", "before_relaxation": {"space_group": "P2_13", "cell": {"a": 4.857}, "sites": [["Ru", "4a", 0.3725, 0.3725, 0.3725], ["Ge", "4a", 0.664, 0.664, 0.664]]}}, "values": {"volume_Å3_per_atom": 14.15, "density_g_per_cm3": 10.19, "formation_energy_eV_per_atom": -0.293, "band_gap_eV": 0.14, "least_direct_gap_eV": 0.25, "magnetic_order": "none"}, "notes_on_the_results": {"notes": ["Relaxed RuGe: space group P2_13, 8 atoms in the primitive cell, 14.15 Å³ per atom, 10.19 g/cm³", "Neighbours: Ru has 7 Ge (1 at 2.45, 3 at 2.48 and 3 at 2.77 Å) and 6 Ru at 2.96 Å. Ge has 7 Ru (1 at 2.45, 3 at 2.48 and 3 at 2.77 Å). The shortest Ge–Ge distance is 3.01 Å.", "Formation energy: −0.293 eV per atom, from hcp Ru (space group P6_3/mmc) and Ge (space group Fd-3m).", "Magnetism: no moments survive from a start with parallel spins.", "Band gap (vdW-DF-cx): 0.14 eV, indirect, from a point near k = (0.2, 0, 0) to a point near k = (0.27, 0.25, 0). The least direct gap is 0.25 eV, at a point near k = (0.3, 0.19, 0.01). Here k is in the reciprocal axes of the conventional cell."]}, "run_times": {"this_calculation": ["VASP, vdW-DF-cx single point, 3 runs (8 atoms): from 34 s (256 k-points) to 2.6 min (54 k-points, spin-polarised, light settings) on 16 vCPUs (AMD EPYC), summing to 3.8 min.", "The learned potential PET-OMat, finite-difference Hessian to precondition DFT's relaxation (8 atoms): 10 s on 4 vCPUs (AMD EPYC).", "VASP, vdW-DF-cx relaxation (8 atoms, 5×5×5 k-mesh, 3 steps): 62 s on 16 vCPUs (Intel Xeon).", "VASP, vdW-DF-cx single point with band energies (8 atoms, 250 k-points, bands at 173 k-points): 2.5 min on 16 vCPUs (AMD EPYC).", "Together these used 2.0 vCPU-hours."]}}